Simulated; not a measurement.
{"formula": "LiVO2(TeO3)", "space_group": "P2_12_12_1", "property": "second-order optical susceptibility", "method": {"name": "r²SCAN perturbation theory to third order, for the electrons at low frequency with the ions held", "program": "The DFT code, with our own scripts for the figures over directions", "known_error": "In our tests on 17 crystals with gaps over 1.5 eV in r²SCAN, a main entry was typically 15% from the one measured with infrared light and at worst 3 times it, in NaNO₂, and small entries were far rougher."}, "notes": ["The response has local fields but no excitons, and keeps r²SCAN's own gap, which is about 3.0 eV on its k-mesh, though a mesh can miss the band edges.", "d is half of χ⁽²⁾, in Voigt's notation with x, y and z along a, b and c. Symmetry, and Kleinman's at low frequency, gives the entries that aren't listed, and all change sign in the inverted crystal.", "A powder's d is Kurtz and Perry's root mean square over orientations, which ignores phase matching. The largest d is a size, without its sign.", "The values leave out spin–orbit coupling.", "The remaining notes are on the crystal's structure and ground state.", "In a chromate or an alkali metal's vanadate, the gap in r²SCAN can be too wide, as four were by 15 to 23% in our tests."], "caution": "The crystal's structure or ground state is in some doubt; see the notes after the results.", "structure": {"cell": {"a": 5.131, "b": 8.329, "c": 9.579}, "sites": [["Li", "4a", 0.0372, 0.1197, 0.0263], ["V", "4a", 0.0421, 0.4769, 0.1481], ["Te", "4a", 0.0374, 0.1844, 0.6468], ["O", "4a", 0.1591, 0.5079, 0.3094], ["O", "4a", 0.1644, 0.0233, 0.5315], ["O", "4a", 0.1834, 0.6762, 0.0812], ["O", "4a", 0.2157, 0.1004, 0.8079], ["O", "4a", 0.2128, 0.3246, 0.0895]], "relaxed_in": "r²SCAN", "starting_structure": "a calculated one from the Materials Project"}, "values": {"powder_d_pm_per_V": 2.45, "largest_d_with_pump_and_harmonic_polarised_alike_pm_per_V": 3.35, "light_polarised_for_that_d": "at θ = 55° from z and φ = 45° from x", "d_pm_per_V": {"d14": 2.9}, "refractive_indices_for_light_polarised": {"along a": 2.109, "along b": 2.017, "along c": 2.158}, "miller_ratio_pm_per_V": 0.063}, "ground_state": {"method": "r²SCAN", "program": "dft", "energy_above_hull_meV_per_atom": 0, "magnetic_order": "none"}, "notes_on_the_results": {"notes": ["Miller's ratio is the powder's d over the cube of the mean linear susceptibility. The run bounds its own numerical error at 0.03 pm/V in an entry of d.", "The remaining notes are on the crystal's structure and ground state.", "Learned potentials relaxed some other structures of this formula and put them higher, and DFT didn't calculate them, so one may still be lower."]}, "run_times": {"this_property": ["r²SCAN DFPT Raman tensors and χ⁽²⁾ with their ground state (32 atoms, 12 k-points, 96-point k-mesh for the field's response in a reduced basis): 27 min on 16 vCPUs (AMD EPYC)."]}}